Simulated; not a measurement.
{"formula": "Ca2CuO3", "space_group": "Immm", "property": "magnetic ground state among collinear orders", "method": {"name": "r²SCAN", "program": "dft", "known_error": "On insulators without a U in our tests, it told rightly whether a magnet has a net moment or is an antiferromagnet in 124 of 135, missed measured ordered moments by 0.4 μB on average, and gave an order to 9 of 22 that really have none."}, "notes": ["The moments are spins alone, and a site's is that within a sphere whose radius is about 0.4 of its atom's shortest bond.", "A label such as O2 counts that element's sites, in the structure's order."], "caution": "Some of these results are doubtful; see the notes after them.", "values": {"magnetic_order": "antiferromagnetic", "kind_of_order_is_decided_in_this_method": true, "net_moment_μB_per_formula_unit": 0.0, "site_moments_μB": {"Cu": [0.48, -0.48], "O2": [0.08, -0.08]}, "list_of_orders": [{"order": "the ground state's order (spins opposed in all of the Cu–Cu pairs at 3.25 Å and all at 3.79 Å)", "energy_meV_per_magnetic_atom": -80}, {"order": "spins opposed in half of the Cu–Cu pairs at 3.25 Å and all at 3.79 Å", "energy_meV_per_magnetic_atom": -79}, {"order": "spins opposed in none of the Cu–Cu pairs at 3.25 Å and all at 3.79 Å", "energy_meV_per_magnetic_atom": -78}, {"order": "no moments", "energy_meV_per_magnetic_atom": 0}]}, "structure": {"cell": {"a": 3.248, "b": 3.774, "c": 12.141}, "sites": [["Ca", "4i", 0, 0, 0.3504], ["Cu", "2a", 0, 0, 0], ["O", "2d", 0.5, 0, 0.5], ["O", "4i", 0, 0, 0.1604]], "relaxed_in": "r²SCAN", "starting_structure": "a measured one from the Crystallography Open Database"}, "measured": ["The measured magnetic order is antiferromagnetic, by muon spin relaxation, on a single crystal, at low temperature (Kojima et al., arXiv:cond-mat/9701091, 1997).", "A real order can be non-collinear, or repeat over a longer distance than any of the few arrangements that are calculated."], "ground_state": {"method": "r²SCAN", "program": "dft", "energy_above_hull_meV_per_atom": 0}, "notes_on_the_results": {"notes": ["By their coarse meshes of k-points, the list's energies can be several meV off.", "Spins are opposed in all of the Cu–Cu pairs at 3.25 Å and in all at 3.77 Å. The spins form alternating (110) layers, 2.5 Å apart. The pairs that O bridges at over 140° are Cu–O–Cu at 3.77 Å (180°), all opposed.", "This is the lowest state found from seven collinear starts. The list's distances and energies, per Cu, are from rougher runs with fewer k-points, on the structure relaxed from parallel spins. With the two compared states relaxed and with the full k-points, this state lies 84 meV per Cu below the state without moments. In the list, the state at 0 is a metal.", "Without a U, the gap in r²SCAN of a compound with moments on an open d shell can be several times too narrow."]}}